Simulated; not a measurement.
{"formula": "AgMgAsO4", "space_group": "I-4", "property": "point defect", "of": {"defect": "Ag vacancy"}, "method": {"name": "r²SCAN supercell at one k-point, searched from several starting structures in PBEsol, corrected for its size, and set against HSE06's band edges", "program": "VASP 6.6.1, with our DFT code for the band edges and the permittivity, and pydefect 0.10.1 for the correction", "known_error": "This sort of defect wasn't checked systematically, but donors' levels deeper than 0.1 eV were 0.4 eV from measured ones on average, and anion vacancies' 0.6 eV, and localised holes were up to 0.8 eV too deep; formation energies were 0.5 eV off for Schottky and Frenkel pairs, nearly all in halides, and a like calculation of neutral oxygen vacancies was 0.8 eV off."}, "notes": ["Charges from +1 to −1 were calculated, in a supercell of 56 atoms whose images lie 10.5 Å apart. There, at one mean-value k-point, away from Γ, VASP relaxed eight defect structures with PBEsol, and then, with r²SCAN, the best at each charge that the defect held. A relaxation stops, often at its first step in the second functional, once it is predicted to gain under 4 meV more in the first or 8 meV in the second, and that gain is counted. One that runs out of steps may have up to 50 meV left. The size correction (after Kumagai and Oba) uses a static permittivity of 5.5 to 7.8 by axis.", "The remaining notes are on the crystal's structure and ground state.", "r²SCAN puts Cu's and Ag's filled d levels too high, so such a compound's gap is typically 0.8 to 1.5 eV too narrow, and can close."], "caution": "Some of these results are doubtful; see the notes after them.", "structure": {"cell": {"a": 5.25, "c": 7.857}, "sites": [["Ag", "2a", 0, 0, 0], ["Mg", "2b", 0, 0, 0.5], ["As", "2c", 0, 0.5, 0.25], ["O", "8g", 0.1494, 0.2806, 0.3713]], "relaxed_in": "r²SCAN", "starting_structure": "a calculated one from the Alexandria database"}, "values": {"host_band_gap_eV": 3.52, "stable_charges": [0, -1], "further_charges_may_be_stable": true, "transition_levels": [{"charges": "0/-1", "above_valence_band_eV": 1.75, "below_conduction_band_eV": 1.77, "kind": "hole localised at the defect"}], "formation_energy_with_fermi_level_at_valence_band_top_eV": {"0": 0.78, "-1": 2.52}, "formation_energy_with_fermi_level_in_mid_gap_eV": 0.77, "growth_for_these_energies": {"chemical_potentials_from_elements_at_0_K_eV": {"Ag": 0.0}, "in_equilibrium_with": ["the phases into which the crystal would decompose, in its place", "elemental Ag", "solid AgMg₄(AsO₄)₃ (structure by analogy)", "solid Ag₃AsO₄ (structure by analogy)", "solid MgAs₂O₆ (structure by analogy)"]}, "unpaired_electrons": {"0": 1, "-1": 0}, "capture_of_a_carrier": {"charge_before": 0, "captures": "electron", "zero_phonon_line_eV": 1.77, "relaxation_energy_eV": 1.25, "mean_phonon_energy_meV": 52, "huang_rhys_factor": null, "classical_barrier_to_nonradiative_capture_eV": 0.05, "emission_peak_if_radiative_eV": null, "emission_width_at_300_K_eV": null}}, "ground_state": {"method": "r²SCAN", "program": "our DFT code", "energy_above_hull_meV_per_atom": 55, "magnetic_order": "none"}, "notes_on_the_results": {"notes": ["Aligned by the mean electrostatic potential, HSE06's valence-band top lies 0.94 eV below r²SCAN's, and its conduction-band bottom 0.45 eV above r²SCAN's, whose gap is 2.12 eV with the supercell's settings. Unless it is said below, a deep level stays put while those edges move, so its depth changes by that edge's shift.", "At the level (0/−1) the hole is localised on a single Ag (one with 4 O neighbours). Its energy is taken from the orbital that it empties, in the distorted cell with that orbital filled, since r²SCAN would spread it out, and moves with the valence-band top from r²SCAN to HSE06. It isn't known whether the defect can turn positive, since no starting structure put a second hole into the first one's distortion.", "At a charge of −1, its 4 nearest O (at first 2.40 Å away) move about 0.1 Å outwards. At a charge of 0 the defect has the localised hole. 70% of its orbital is on one Ag, with 15% in all on two O nearby. The Ag's 4 bonds to O, of 2.37 to 2.42 Å, change by between −0.18 and +0.42 Å. The Ag moves 0.59 Å relative to those neighbours.", "By these energies the crystal can't form from O₂ at 1000 K and 1 bar (−1.10 eV for O), so, of the growths that its competing phases allow, the one that needs the least of that gas is taken, whether or not it is the best. These energies put the crystal 55 meV per atom above its competing phases of other formulas, so it is taken as level with them, which narrows the chemical potentials' range or fixes them.", "At a charge of 0 the defect can capture an electron from the conduction-band bottom, which frees 1.77 eV. The atoms then move, by 8.3 amu^½ Å in mass-weighted distance, and give 1.25 eV to phonons, so the emission peaks at 0.52 eV. Of that relaxation, 0.32 eV is the correction for the cell's size, mostly for the ions' polarisation beyond it. The motion and its forces are only those within the cell. By the forces that set off that motion, the phonons' mean energy is 52 meV, and so the Huang–Rhys factor is 24. That makes the band 0.60 eV wide at half its height in the cold, and 0.69 eV at 300 K. The two states' parabolas cross 0.05 eV up, which is the classical barrier to capture without light. Any error in HSE06's gap passes into these energies. Stiff modes rule the phonons' mean energy, and far softer ones the atoms' motion, so that Huang–Rhys factor can't be trusted. By these energies so much of what the capture frees goes to phonons that it would hardly give light, so its peak and width are only for information. In our tests in GaN, this method's emission peaks were 0.15 to 0.9 eV too low.", "At a charge of −1 at least one starting structure didn't settle, or rearranged the whole cell, and is left out.", "By this method a hole also traps itself in the perfect crystal, by 0.86 eV, so no more than the rest of its depth binds it to the defect.", "With the Fermi level less than 0.99 eV below the conduction-band bottom its energy is below zero, so it would form until it had pushed the Fermi level back. No growth is in equilibrium with so unstable a crystal. Its own atoms' chemical potentials are on average 0.06 eV higher than those that are used, and one element's may be many times that, which would shift the formation energies, but not the levels.", "HSE06 often makes so wide a gap too narrow, by a few tenths of an eV or, in the widest, by over 2 eV, so levels may lie further from one edge or both than is given, and one just inside the true gap may be missed. The edges' error also passes into the formation energies of charged states, and of those with a shallow or localised carrier."]}, "run_times": {"this_property": ["Our DFT code, r²SCAN single point (7 atoms, 72 k-points): 6 s on 4 vCPUs (AMD EPYC).", "Our DFT code, HSE06 single point with band energies (7 atoms, 5×5×5 k-mesh, bands at 1 k-point): 24 s on 16 vCPUs (AMD EPYC).", "Our DFT code, r²SCAN single point with band energies (7 atoms, 6×6×6 k-mesh, bands at 4 k-points): 8 s on 4 vCPUs (AMD EPYC).", "Our DFT code, r²SCAN DFPT Γ-point phonons, permittivity and Born charges with their ground state (7 atoms, 5×5×5 k-mesh, further k-points of its own for the field's response): 15 s on 16 vCPUs (AMD EPYC).", "pydefect, finite-size charge corrections, 11 runs: 2 to 3 s each on 4 vCPUs (AMD EPYC), summing to 23 s.", "Its runs, timed or not, include those on the perfect crystal, and any on an element, but not those behind its hull of competing phases."]}}